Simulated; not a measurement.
{"formula": "MoCrNiRu", "space_group": "Pmmm", "property": "magnetocrystalline anisotropy and orbital moments", "method": {"name": "r²SCAN with spin–orbit coupling, in the projected form, by second variation, summed by tetrahedra", "program": "dft", "known_error": "On 20 ferromagnetic metals in our tests, given their measured structures and orders, it had the measured easy direction for 16 and the anisotropy constant within a factor of two for 10, but another order can reverse its sign. r²SCAN has no unique form for spins that can tilt. On 60 random magnets with small cells, in the DFT code but with smearing, older PAW data and coarser k-meshes, the spin–orbit part in its multicollinear form, which we trust less, differed from the projected form's by a median of 21%, and had the other sign for 6. In the projected form, second variation came within 10% of self-consistent runs for 56 of the 58 of those that had both."}, "notes": ["The anisotropy is for 0 K, and includes the dipolar energy. We haven't tested the orbital moments against measurements.", "The remaining notes are on the crystal's structure and ground state.", "r²SCAN puts the magnetic metals Cr, Fe and Co too low in energy beside many of their compounds, so one that has been made can seem unstable, most of all where that element is among its competing phases.", "r²SCAN can give a metal moments that are too large, or that the real one lacks, and can choose the wrong order."], "structure": {"cell": {"a": 3.784, "b": 3.668, "c": 3.723}, "sites": [["Mo", "1a", 0, 0, 0], ["Cr", "1f", 0.5, 0.5, 0], ["Ni", "1d", 0.5, 0, 0.5], ["Ru", "1g", 0, 0.5, 0.5]], "relaxed_in": "r²SCAN", "starting_structure": "a calculated one from the Alexandria database"}, "values": {"anisotropy_constant_MJ_per_m3": 0.41, "anisotropy_energy_meV_per_magnetic_atom": 0.13, "easy_axis": "a", "hard_axis": "c", "direction_is_clear_of_the_k_point_error": true, "orbital_moments_μB": {"spins along a": {"Cr": -0.008}, "spins along b": {"Cr": -0.001}}}, "ground_state": {"method": "r²SCAN", "program": "dft", "energy_above_hull_meV_per_atom": 109, "magnetic_order": "antiferromagnetic"}, "notes_on_the_results": {"notes": ["In the calculated order, spins are opposed in all of the Cr–Cr pairs at 3.67 Å and in all at 3.72 Å. The real crystal's pattern can be another.", "Spin–orbit coupling is added to the collinear state by second variation. In r²SCAN the spin moments within atomic spheres are Cr ±1.83 μB.", "The easiest direction is a. Spins along b cost 0.131 meV per magnetic atom more, and along c, the hardest, 0.240. The barrier between the first two is K = 0.41 MJ/m³, to within about 0.04 from the k-points and how they are summed.", "In meV per magnetic atom, the energy along b less that along a is made of +0.133 from spin–orbit coupling in second variation with smearing, −0.002 from removing the smearing and +0.000 from the dipolar fields between the atoms (without a sample's shape). Half the change in each element's spin–orbit energy is Mo +0.026, Cr +0.038, Ni +0.006, Ru +0.055. That splits what two elements cause together equally between them, and would add up to the first part if second order were exact.", "Orbital moments are means over a site's atoms, projected on orthogonalised (Löwdin) atomic orbitals, in second variation, and positive where parallel to the atom's spin.", "The dipolar part is summed over the spin density of the run without spin–orbit coupling. It leaves out each atom's field on itself, taking an atom to be all the points that lie nearest to it.", "In its projected form, r²SCAN sees the spin density only along the direction that is being tested, so a tilt of the spins away from that direction has no exchange field.", "The finest k-mesh has 2,744 points. The directions' energies are summed on it by tetrahedra, which have no smearing but converge more slowly with the k-mesh. The density, the spin and orbital moments and the elements' shares have a Gaussian smearing of 0.1 eV. The PAW data and the cutoff, of 528 eV, are the defaults of the DFT code."]}, "run_times": {"this_property": ["r²SCAN single point (8 atoms, 7×7×7 k-mesh, spin-polarised): 24 s on 4 vCPUs (Intel Xeon).", "NumPy and SciPy, dipolar sum over the spin density: 3 s on 4 vCPUs (Intel Xeon).", "r²SCAN single point with force-theorem magnetic anisotropy, continued from the converged state (8 atoms, 7×7×7 k-mesh, 14×14×14 k-mesh for the non-self-consistent bands, spin-polarised): 3.8 min on 4 vCPUs (Intel Xeon).", "Together these used 17 vCPU-minutes."]}}